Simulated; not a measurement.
{"fragment": "SiH2I2", "formula": "SiH2I2", "covered_by": "I*, 8 in the cell, or 5.2 a nm²", "face": "NbSi₂(10-12)", "about": "Part of a network of reactions for the thermal atomic layer deposition of NbSi2 on itself. The slab was cut from the crystal at rev-vdW-DF2's lattice (a = 4.810, c = 6.607 Å), and is 7.6 Å thick, with its lowest 52% of atoms held and Si outermost. In rev-vdW-DF2 it had the lowest surface energy, by only 1 to 3%, of 24 endings of 6 low-index faces that aren't polar, each in its smallest cell, at chemical potentials midway between those of the film's equilibria with its two neighbouring solids. In rev-vdW-DF2's tests of this slab with Cl, CO and an adatom, a finer k-mesh than the energies' moved an energy of adsorption by up to 0.006 eV (0.5%), a wider cell (where the site was the same) by 0.01 eV (1.0%), and more held layers by 0.03 eV (2.5%), where the percentages are of those energies' mean size.", "method": "Plane-wave PAW DFT in our DFT code. rev-vdW-DF2 made the structures and vibrations, from starts that learned potentials proposed, and r²SCAN+rVV10, optB88-vdW and RPBE are single points on those structures. optB88-vdW is close kin to rev-vdW-DF2, so their agreement shows little. RPBE has no dispersion, so it binds large fragments too weakly, to the slab and to each other. A star marks what is adsorbed. Energies are electronic, with no zero-point energy unless they say so. PET-MAD ran with D3 dispersion. The slab is Nb27Si60, with its lowest 45 atoms held, in a cell of 1.53 nm² by 27.5 Å, with a dipole correction. Its k-mesh is 2×2 shifted for structures and 3×3 shifted for energies, which are extrapolated from a Gaussian smearing of 0.2 eV. Each energy had a search for lower electronic states. rev-vdW-DF2's also tested for a magnet, and the other methods have spin only where it found one. In a bond or a structure the slab's atoms are marked (s) and the layer's (l), and z is from the slab's highest atom under the layer alone. Atoms count as bonded within 1.22 times the sum of their covalent radii plus 0.1 Å, and hollows of different stacking aren't told apart. Wavenumbers are with the slab held still, so by the reduced mass the stretch of a bond to one of its atoms is too low, by up to about half where that atom is much the lighter. The layer is held still too, so the stretch of a heavy atom's bond to one of its light atoms can be several times too low. The layer's copies are spectators, and whatever the equation names is added to them. Every structure has that same count, which stay whole on the slab but are arranged anew, and its energy is taken against the layer alone, as its own search arranged it, which needn't be the lowest way. What is added can squeeze the spectators into the rest of a small cell, which can cost more than on a wide face at this coverage. Only a metal atom that is added, bare or in a complex, may bond to spectators, and not if one of its ligands is their like. Any other bond to one counts as another species, and so as another step. Whether such a layer would form, or last at a process's temperature, isn't tested here.", "the_layer_alone_in_rev-vdW-DF2": {"copies_by_their_bonds": {"I to 1 Nb and 1 Si": 6, "I to 1 Si": 2}}, "known_errors": ["Against 9 binding energies of H, O and small molecules on Ru, Rh and Ir, derived from measurements, the mean absolute error was 0.33 eV (29% of the mean size) in rev-vdW-DF2, 0.49 (43%) in r²SCAN+rVV10, 0.33 (29%) in optB88-vdW and 0.29 (25%) in RPBE. In rev-vdW-DF2, all of them were too strong. RPBE's error is mostly that of NH₃ and two alkanes, which it binds too weakly or not at all. In rev-vdW-DF2, 7 differences between them of over 0.2 eV (0.61 on average) were 25% off, and 100% had the right sign. So rev-vdW-DF2 missed our pass mark (0.2 eV and 25%, with differences under 50% off and 85% right in sign). Trends between faces are barely tested. No measured case had a halogen, a precursor or a large ligand, or was on Mo or a compound.", "That check is of clean faces. Among spectators only two values were checked, water's binding among O on Ru and CO's barrier to burning among O on Rh (with 0.44 of a layer, against the measured 0.5), and the mean absolute error was 0.18 eV (20% of the mean size) in rev-vdW-DF2, 0.33 (37%) in r²SCAN+rVV10, 0.18 (21%) in optB88-vdW and 0.27 (30%) in RPBE. These are too few for a pass.", "A lower arrangement may exist. A fragment that is no step's reactant has seldom had such a start.", "Of 161 random states and tops on covered faces, a search twice as long from another seed found one lower by over 0.1 eV for 29 (18%), by 1.12 eV at most, and only a higher one for 25. It found one for 1 of the 2 that had none.", "In 14 random cases with no spin in the narrower cells, VASP's r²SCAN+rVV10 gave the saddles' heights over their two ends within 0.008 eV of this program's on average (1.0% of their mean size), and 0.04 eV at worst."], "search": "The learned potential PET-MAD relaxed 112 starts, and then 96 changes to the lowest. The starts brought the free molecule down onto the layer or into a hole in it, or took its poses from the clean face, so a lower form may lie behind a barrier. Some were set aside, as it broke up (7 starts); it bonded to a spectator (3 starts). Another learned potential relaxed the lowest again. DFT relaxed 6 of the proposed structures.", "reaction": "SiH2I2(g) → SiH2I2*", "its_energy_eV": {"covered": {"rev-vdW-DF2": -0.7, "r²SCAN+rVV10": -0.71, "optB88-vdW": -0.83, "RPBE": 0.42, "range": "1.25 eV, 188% of their mean size (0.13 eV without RPBE)", "signs": "differ, but only by RPBE's"}, "clean": {"rev-vdW-DF2": -1.57, "r²SCAN+rVV10": -1.6, "optB88-vdW": -1.5, "RPBE": -0.36}}, "rise_from_the_clean_face_eV": {"rev-vdW-DF2": 0.86, "r²SCAN+rVV10": 0.89, "optB88-vdW": 0.67, "RPBE": 0.78, "range": "0.22 eV, 27% of their mean size (0.22 eV without RPBE)", "signs": "agree"}, "in_rev-vdW-DF2": {"bonded": "no bond to the slab", "bonded_on_the_clean_face": "I to 2 Nb and 1 Si; Si to 1 Si; I to 1 Nb", "bonds_to_the_slab_Å": "none, and the nearest contact is 3.03 Å", "own_bonds_Å": {"I1–Si2": 2.45, "Si2–H3": 1.48, "Si2–H4": 1.49, "Si2–I5": 2.48}, "bader_charge_e": 0.02, "bader_charges_e": {"I1": -0.51, "Si2": 2.24, "H3": -0.62, "H4": -0.63, "I5": -0.47}, "work_function_eV": {"the_layer_alone": 4.75, "with_it": 4.72}, "wavenumbers_cm-1": "14 27 29 34 37 84 97 299 364 498 645 727 837 2154 2204", "to_the_nearest_spectators_Å": ["Si2–I(l) 3.74", "I5–I(l) 4.01", "I5–I(l) 4.05"], "structure_Å": "I1 0.00 0.00 5.01; Si2 1.21 -1.32 3.33; H3 2.56 -1.64 3.85; H4 1.18 -0.61 2.03; I5 0.03 -3.47 2.94; I(l) 3.87 1.17 2.49; I(l) -2.74 -6.33 2.44; I(l) 1.14 -7.04 1.38"}, "notes": ["SiH2I2* is bound differently on the clean face (I to 2 Nb and 1 Si; Si to 1 Si; I to 1 Nb), so the two faces' values are of unlike states."], "doubts": ["Some of these results are doubtful; see the notes after them."], "notes_on_the_results": {"doubts": ["SiH2I2*, with the layer, moves an atom of the slab by about 0.77 Å, so it doesn't simply lie on the face as that was cut.", "In rev-vdW-DF2 3 of 5 starts of SiH2I2* on the clean face didn't stay as they were. The lowest of those became SiHI* + H* + I*, 0.62 eV below the given state, which may be short-lived.", "On PET-MAD 29 of 112 starts of SiH2I2* on the clean face broke up, so it may split as it lands. Its state is only the lowest that stayed whole."]}, "run_times": ["a search for a fragment's layers with the learned potential PET-MAD (103 atoms): 1,825 s on 16 vCPUs (AMD EPYC).", "anneals by molecular dynamics, and relaxations with a learned potential, and not DFT (95 atoms): 102 s on one shared H100.", "relaxations with a learned potential, and not DFT, 2 runs (95 to 100 atoms): 1 to 2 s each on one shared H100.", "rev-vdW-DF2 relaxation of a slab in our DFT code, 10 runs (95 to 100 atoms): 98 to 508 s each on 16 vCPUs (AMD EPYC, Intel Xeon).", "rev-vdW-DF2 single point on a slab in our DFT code, with a search for lower electronic states, 4 runs (95 to 100 atoms): 45 to 353 s each on 16 vCPUs (AMD EPYC).", "a search for a fragment's poses with the learned potential PET-MAD (92 atoms): 843 s on 16 vCPUs (AMD EPYC).", "a search for a fragment's poses among spectators with the learned potential PET-MAD (100 atoms): 416 s on 16 vCPUs (AMD EPYC).", "r²SCAN+rVV10 single point on a slab in our DFT code, with a search for lower electronic states, 2 runs (95 to 100 atoms): 211 to 248 s each on 16 vCPUs (AMD EPYC, Intel Xeon).", "optB88-vdW single point on a slab in our DFT code, with a search for lower electronic states, 2 runs (95 to 100 atoms): 77 to 201 s each on 16 vCPUs (AMD EPYC, Intel Xeon).", "RPBE single point on a slab in our DFT code, with a search for lower electronic states, 2 runs (95 to 100 atoms): 72 to 89 s each on 16 vCPUs (Intel Xeon).", "rev-vdW-DF2 force constants of an adsorbate by finite differences in our DFT code (100 atoms): 1,026 s on 16 vCPUs (Intel Xeon)."]}